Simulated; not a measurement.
{"film": "amorphous In–Ga–Zn oxide (In:Ga:Zn = 2:3:1)", "defect": "two H in an oxygen vacancy", "method": "Plane-wave PAW DFT in VASP 6.6.1, with the potentials In_d, Ga_d_GW, Zn, O and H, at 450 eV, in a periodic amorphous cell of about 72 metal atoms, made self-consistent at the one k-point (¼, ¼, ¼). Each run begins with a rough one in PBEsol, which in a charged cell gives a BRMIX warning, as it starts from neutral atoms. Every run is a single point at a structure that r²SCAN relaxed in our DFT code, in a cell that a learned potential had quenched. A defect's structure is a minimum from a search about one site. It needn't be the lowest there, nor its charge the stable one. The cell has one defect for about 100 O, and a uniform background cancels any charge. Its O are matched to the perfect film's by the least movement, which also names any vacant site, and a distance from the defect is from the nearest of that site and its H. r²SCAN and LAK are meta-GGAs, and HSE06 is a screened hybrid. A quadrupole coupling, as NMR sees it, is C_Q = eQV_zz/h, where V_zz is the largest principal value in size of the electric field gradient at the nucleus, with the atoms at rest and no spin. η is that tensor's asymmetry, from 0 to 1, and near 1 the sign of C_Q means little. Q is 2.85783 for ²H, −25.58 for ¹⁷O, 772 for ¹¹⁵In, 107 for ⁷¹Ga and 122 for ⁶⁷Zn, in mb (Pyykkö, Mol. Phys. 116, 1328, 2018), the last good to 8%. The cores are frozen, so their polarisation is left out. The atoms described are any H, any hydroxyl's O, the nearest metal to any H on metal and, where electrons are trapped, the nearby metal or pair of metals whose spheres gain most s electrons in r²SCAN. Beside an H, those must also match the metals that hold the electrons in our DFT code. If that leaves no O or no metal, the most changed one is added, which is that within 4 Å whose 1s level the defect moves most, up or down. In, Ga and Zn count as bonded to O within 2.65, 2.35 and 2.5 Å, and to H within 2.45, 2.2 and 2.25, and H to O within 1.3.", "film's_making": "The film is modelled by 8 cubic, periodic and stoichiometric cells of 174 atoms, with no surface and no hydrogen of their own. A learned potential cooled each from a melt, at 10 K/ps from 1,900 to 700 K, at no pressure. r²SCAN relaxed the cells to zero pressure, though a cube keeps a shear stress of about 1 GPa, and aged them: it put a vacancy (neutral, and +2) or a proton at each O, or a hydride beside each metal atom, relaxed, undid that and relaxed again, and kept any form that was over 0.04 eV lower with no O–O or metal–metal bond. A wider search can still find lower ones. A sputtered or ALD film isn't made so, and its structure may differ.", "known_errors": "Against PySCF's r²SCAN with all electrons in 11 small molecules, the gradients at In, Ga and Zn were on average 10 to 12% too small with the usual potentials, and 2 to 4% with semicore ones, which free the next s and p shells. With either they were about 4% too small at O, and 3% too large at H. In four cells of amorphous InGaZnO₄, semicore potentials raised In's by 10%, Ga's by 9% and Zn's by 4%. No value here is corrected for that. In five defects' cells with the usual potentials, a cutoff of 600 eV or four k-points moved an element's in r²SCAN by under 1% on average. No larger cell was tried, and no second code has repeated a film.", "lab_check": "Against seven measured couplings of Zn, Ga and O in crystalline oxides and hydroxides, r²SCAN's median miss was 20%, which misses our bar of 15%, LAK's 20% and HSE06's 18%. r²SCAN's were 20 to 26% too small at three Ga, 43% at the one Zn, and up to 17% too large at three O. With semicore potentials, which we tried afterwards, its median miss was 18%. We found none at In or H, or in a film.", "series": "Quadrupole couplings: pairs of H in oxygen vacancies in amorphous In–Ga–Zn oxide (In:Ga:Zn = 2:3:1)", "cell": {"name": "cell 1, site 82", "atoms_with_no_defect": "In24 Ga36 Zn12 O102", "side_Å": 13.03, "film's_density_g/cm³": 5.81}, "charge": "0", "hydrogen_is": "two H on metals", "metals_about_the_vacant_site_in_the_perfect_film": "In2GaZn", "atoms_within_4_Å_of_the_defect_or_described_below,_by_their_numbers_in_this_cell,_xyz_in_Å": "the vacant site: -0.30 0.35 -0.53; H 173: 0.00 0.00 0.00; H 174: 2.46 0.73 0.53; Ga 30: 0.98 0.74 1.07; In 14: -2.05 -0.02 -0.33; In 12: 3.59 0.92 -1.32; O 108: -1.55 0.19 -2.38; Zn 63: 1.23 -1.22 -1.42; O 96: -1.60 2.28 -0.59; O 74: 3.97 -0.78 1.63; In 23: -0.17 1.74 -2.50; O 101: 1.63 0.50 -2.03; O 95: 4.07 2.69 -0.24; O 90: 0.93 -0.52 2.47; O 102: -1.53 -2.15 -0.79; O 88: 0.50 2.41 1.56; O 123: -2.12 0.23 1.83; Ga 26: 2.68 -0.91 2.95; O 157: 3.97 -1.16 -1.30; O 105: 1.69 -2.70 -0.22; O 89: 0.99 3.21 -1.64; O 163: 3.21 0.75 3.80; Ga 45: 3.29 3.99 0.79; In 1: -0.19 3.73 0.08; In 17: 3.74 -2.46 0.36; O 130: 3.11 3.50 2.54; In 0: -1.07 -0.96 3.28; Ga 44: 4.20 2.24 3.30; O 150: -1.13 -2.74 2.08; O 83: 0.55 -2.41 -2.80; Ga 51: 5.66 -0.26 2.19; O 114: 5.62 1.62 2.31; O 167: -4.04 0.74 -0.40; Ga 52: -2.31 -3.03 0.66; O 126: 5.98 1.07 -1.14; In 11: 0.75 -3.49 1.60", "nuclei": [{"nucleus": "²H of atom 173", "is": "an H on metal", "neighbours_(and_how_many_O_each_metal_has)": "Ga at 1.62 Å (2 O), In at 2.08 Å (5 O), Zn at 2.25 Å (3 O); nearest O at 2.65 and 2.69 Å", "C_Q_MHz": {"r²SCAN": 0.07, "LAK": 0.072, "HSE06": 0.071}, "η": {"r²SCAN": 0.29, "LAK": 0.29, "HSE06": 0.31}}, {"nucleus": "²H of atom 174", "is": "an H on metal", "neighbours_(and_how_many_O_each_metal_has)": "Ga at 1.58 Å (2 O), In at 2.17 Å (5 O); nearest O at 2.40 and 2.66 Å", "C_Q_MHz": {"r²SCAN": 0.083, "LAK": 0.086, "HSE06": 0.084}, "η": {"r²SCAN": 0.07, "LAK": 0.07, "HSE06": 0.07}}, {"nucleus": "¹⁷O of atom 126", "is": "the most changed O within 4 Å", "neighbours_(and_how_many_O_each_metal_has)": "Ga at 1.81 Å (4 O), Ga at 1.83 Å (4 O), In at 2.41 Å (5 O)", "from_the_defect_Å": 3.91, "in_the_perfect_film": "Ga at 1.82 Å (4 O), Ga at 1.83 Å (4 O), In at 2.20 Å (5 O)", "moved_from_there_Å": 0.11, "in_the_perfect_film_in_r²SCAN": {"C_Q_MHz": 4.68, "η": 0.73}, "C_Q_MHz": {"r²SCAN": 4.88, "LAK": 4.43, "HSE06": 5.12}, "η": {"r²SCAN": 0.64, "LAK": 0.65, "HSE06": 0.65}}, {"nucleus": "⁷¹Ga of atom 30", "is": "the nearest metal to an H on metal", "neighbours": "O at 1.81 and 1.89 Å; H at 1.58 and 1.62 Å; nearest metal Ga at 3.03 Å", "from_the_defect_Å": 1.58, "in_the_perfect_film": "O at 1.80, 1.84, 1.86 and 1.90 Å; nearest metal Zn at 2.79 Å", "moved_from_there_Å": 0.27, "in_the_perfect_film_in_r²SCAN": {"C_Q_MHz": -19.4, "η": 0.55}, "C_Q_MHz": {"r²SCAN": 16.3, "LAK": 16.2, "HSE06": 16.6}, "η": {"r²SCAN": 0.36, "LAK": 0.36, "HSE06": 0.39}}], "other_atoms_within_4_Å": {"columns": "the atom (and its neighbours), its distance from the defect in Å, C_Q in MHz in the perfect film in r²SCAN, the same here in r²SCAN, LAK and HSE06, and η here in r²SCAN", "rows": ["In 14 (5 O and 1 H, was 6 O) 1.80 -183 197 195 205 0.69", "In 12 (5 O and 1 H, was 5 O) 2.17 260 -178 -176 -188 0.98", "O 108 (In2Ga) 2.24 4.12 5.03 4.67 5.27 0.54", "Zn 63 (3 O and 1 H, was 4 O) 2.25 30.3 43.7 44.5 44.4 0.64", "O 96 (In4) 2.33 -2.35 3.97 3.69 4.17 0.05", "O 74 (InGa2) 2.40 4.63 4.82 4.54 5.00 0.52", "In 23 (6 O) 2.42 -273 -287 -286 -302 0.41", "O 101 (In2Zn, was InGaZn) 2.45 5.23 4.54 4.26 4.71 0.05", "O 95 (InGa2) 2.66 5.38 5.69 5.29 5.93 0.33", "O 90 (InGa2) 2.69 5.04 4.93 4.58 5.20 0.29", "O 102 (InGa2) 2.75 4.21 4.85 4.51 5.09 0.42", "O 88 (InGaZn) 2.78 5.14 5.64 5.26 5.83 0.50", "O 123 (In3Zn) 2.81 2.54 -3.04 -2.83 -3.20 0.96", "Ga 26 (5 O) 2.93 9.6 12.3 12.6 12.9 0.62", "O 157 (In3) 3.03 5.57 5.57 5.20 5.84 0.33", "O 105 (In2Zn2) 3.19 -1.96 1.56 1.43 1.66 0.43", "O 89 (In3) 3.33 -4.41 4.18 3.89 4.37 0.82", "O 163 (Ga3) 3.35 5.80 5.58 5.18 5.79 0.22", "Ga 45 (4 O) 3.38 13.1 12.9 12.9 13.5 0.31", "In 1 (6 O) 3.44 96 138 137 145 0.27", "In 17 (5 O) 3.44 155 -156 -155 -168 0.86", "O 130 (InGa2Zn) 3.48 4.16 4.19 3.90 4.39 0.69", "In 0 (6 O, was 5 O) 3.58 323 301 298 315 0.37", "Ga 44 (4 O) 3.60 -7.5 -8.2 -8.2 -8.6 0.17", "O 150 (In2GaZn) 3.62 3.25 3.05 2.84 3.24 0.25", "O 83 (InGaZn2, was InGaZn) 3.67 5.26 -4.45 -4.20 -4.69 0.69", "Ga 51 (4 O) 3.73 -13.9 -12.9 -12.8 -13.5 0.56", "O 114 (Ga3) 3.74 5.43 5.40 5.00 5.61 0.10", "O 167 (In2Ga) 3.77 5.65 5.40 5.04 5.63 0.42", "Ga 52 (4 O) 3.87 -18.6 -15.1 -15.1 -16.1 0.44", "In 11 (5 O) 3.92 -144 -132 -130 138 0.98"]}, "run_times": ["r²SCAN ground state, with core levels and field gradients, in VASP, 2 runs (174 to 175 atoms): 530 to 729 s each on 16 vCPUs (AMD EPYC, Intel Xeon).", "LAK ground state, with core levels and field gradients, in VASP (175 atoms): 1,286 s on 16 vCPUs (AMD EPYC).", "HSE06 ground state, with core levels and field gradients, in VASP (175 atoms): 3,733 s on 16 vCPUs (Intel Xeon)."]}